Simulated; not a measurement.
{"formula": "Ba2CuGe2O7", "space_group": "P-42_1m", "property": "phonon spectrum", "method": {"name": "harmonic phonons by finite displacements in r²SCAN", "program": "The DFT code for the forces and phonopy 4.13 for the interpolation, with our own scripts for the force constants and sums", "known_error": "In our tests of r²SCAN on magnetic insulators, mostly with a U, the highest optical frequency at Γ, without any longitudinal shift, was typically 1% from the measured one and at worst 35% (17 crystals), and the entropy, which lacks the spins' part, up to 22% too low (4)."}, "notes": ["The force constants are from frozen waves at 6 distinct wavevectors, on a superlattice that is at least 10 Å across.", "The LO–TO splitting is from Born charges and ε∞ found by perturbation theory with PBEsol+U, on the crystal as relaxed in PBEsol+U, with a U of 7 eV on Cu, so the longitudinal modes and the highest frequency are less sure than the rest.", "The optical frequencies at Γ are without the shift of the longitudinal modes.", "The sums over the modes are given whether or not the crystal survives to each temperature, and leave out anharmonicity, thermal expansion and the spins' part.", "An instability between the calculated wavevectors could be missed, as could a weak one to a uniform strain.", "The Debye temperature is that of a Debye spectrum with the same mean frequency, and can lie far from the usual one, which rests on the sound waves.", "The dispersion's lines are in the reciprocal axes of the conventional cell, and run from Γ up to the wave that doubles the primitive cell. A point with * is interpolated, which is least sure for the lowest branches, and can make a real mode imaginary. At ζ = 0 the longitudinal modes have their shift for that direction.", "The remaining notes are on the crystal's structure and ground state.", "r²SCAN can choose the wrong magnetic order, or give one to a crystal that really has none."], "caution": "The crystal's structure or ground state is in some doubt; see the notes after the results.", "values": {"has_imaginary_modes": false, "highest_frequency_cm-1": 828, "optical_frequencies_at_gamma_cm-1": [51, 52, 52, 80, 81, 81, 88, 90, 99, 100, 100, 101, 107, 117, 117, 126, 136, 137, 137, 138, 147, 147, 150, 186, 186, 186, 198, 215, 215, 220, 225, 230, 253, 253, 268, 268, 276, 302, 303, 307, 307, 314, 361, 361, 362, 382, 390, 390, 393, 425, 437, 444, 444, 480, 487, 695, 695, 697, 697, 731, 760, 760, 763, 771, 777, 793, 795, 821, 821], "highest_longitudinal_frequency_at_gamma_cm-1": 828, "frequencies_at_zone_boundary_cm-1": {"X": [37, 37, 48, 48, 65, 65, 75, 75, 82, 82, 89, 89, 99, 99, 106, 106, 120, 120, 131, 131, 135, 135, 149, 149, 153, 153, 173, 173, 195, 195, 214, 214, 218, 218, 247, 247, 258, 258, 267, 267, 312, 312, 329, 329, 332, 332, 372, 372, 392, 392, 404, 404, 436, 436, 439, 439, 484, 484, 696, 696, 715, 715, 757, 757, 767, 767, 772, 772, 795, 795, 825, 825], "A": [41, 41, 56, 56, 56, 56, 74, 74, 88, 88, 90, 90, 94, 94, 102, 102, 111, 111, 132, 132, 146, 146, 148, 148, 150, 150, 157, 157, 180, 180, 207, 207, 216, 216, 252, 252, 260, 260, 279, 279, 311, 311, 319, 319, 356, 356, 364, 364, 374, 374, 377, 377, 431, 431, 442, 442, 507, 507, 696, 696, 719, 719, 753, 753, 761, 761, 790, 790, 790, 790, 819, 819], "R": [43, 43, 57, 57, 62, 62, 73, 73, 85, 85, 89, 89, 96, 96, 100, 100, 112, 112, 119, 119, 142, 142, 146, 146, 153, 153, 167, 167, 188, 188, 203, 203, 221, 221, 251, 251, 264, 264, 271, 271, 308, 308, 323, 323, 344, 344, 353, 353, 381, 381, 392, 392, 427, 427, 446, 446, 505, 505, 695, 695, 715, 715, 742, 742, 771, 771, 788, 788, 795, 795, 819, 819], "Z": [50, 50, 52, 61, 61, 64, 66, 73, 73, 87, 89, 90, 90, 92, 92, 106, 106, 119, 119, 119, 120, 131, 148, 152, 152, 168, 177, 177, 183, 200, 201, 215, 215, 228, 248, 248, 253, 265, 285, 285, 298, 300, 311, 311, 320, 360, 360, 373, 374, 374, 377, 398, 414, 442, 450, 450, 500, 509, 694, 694, 697, 697, 735, 766, 766, 775, 781, 785, 793, 811, 818, 818], "M": [53, 53, 57, 57, 62, 62, 64, 64, 86, 86, 87, 87, 91, 91, 107, 107, 122, 122, 133, 133, 137, 137, 154, 154, 156, 156, 164, 164, 176, 176, 219, 219, 226, 226, 242, 242, 265, 265, 276, 276, 303, 303, 320, 320, 346, 346, 362, 362, 391, 391, 405, 405, 433, 433, 443, 443, 485, 485, 696, 696, 719, 719, 759, 759, 766, 766, 768, 768, 796, 796, 825, 825]}, "dispersion_cm-1": {"(ζ, 0, 0)": {"ζ = 0": [0, 0, 0, 51, 52, 52, 80, 81, 88, 88, 90, 99, 100, 101, 103, 107, 117, 117, 126, 136, 137, 138, 138, 147, 149, 150, 186, 186, 190, 198, 215, 218, 220, 225, 230, 253, 254, 268, 272, 276, 302, 303, 307, 314, 347, 361, 362, 382, 390, 390, 393, 405, 425, 437, 444, 444, 480, 487, 695, 696, 697, 731, 755, 760, 763, 768, 771, 777, 793, 795, 821, 828], "ζ = 1/4*": [23, 28, 44, 49, 51, 58, 79, 79, 83, 85, 91, 91, 98, 100, 105, 107, 117, 127, 128, 133, 133, 137, 140, 146, 149, 156, 180, 182, 186, 205, 210, 211, 222, 224, 236, 252, 257, 264, 265, 273, 307, 309, 315, 319, 340, 350, 366, 381, 389, 391, 399, 405, 429, 437, 442, 442, 482, 487, 695, 696, 703, 727, 756, 759, 765, 769, 770, 775, 794, 795, 823, 827], "ζ = 1/2": [37, 37, 48, 48, 65, 65, 75, 75, 82, 82, 89, 89, 99, 99, 106, 106, 120, 120, 131, 131, 135, 135, 149, 149, 153, 153, 173, 173, 195, 195, 214, 214, 218, 218, 247, 247, 258, 258, 267, 267, 312, 312, 329, 329, 332, 332, 372, 372, 392, 392, 404, 404, 436, 436, 439, 439, 484, 484, 696, 696, 715, 715, 757, 757, 767, 767, 772, 772, 795, 795, 825, 825]}, "(ζ, ζ, 0)": {"ζ = 0": [0, 0, 0, 51, 52, 52, 80, 81, 88, 88, 90, 99, 100, 101, 103, 107, 117, 117, 126, 136, 137, 138, 138, 147, 149, 150, 186, 186, 190, 198, 215, 218, 220, 225, 230, 253, 254, 268, 272, 276, 302, 303, 307, 314, 347, 361, 362, 382, 390, 390, 393, 405, 425, 437, 444, 444, 480, 487, 695, 696, 697, 731, 755, 760, 763, 768, 771, 777, 793, 795, 821, 828], "ζ = 1/4*": [32, 33, 41, 57, 58, 63, 76, 77, 83, 84, 86, 90, 93, 101, 102, 113, 122, 123, 131, 131, 136, 139, 140, 148, 150, 153, 169, 180, 182, 204, 209, 213, 224, 228, 235, 253, 254, 260, 270, 277, 303, 312, 315, 326, 331, 357, 361, 379, 385, 391, 402, 404, 430, 438, 440, 444, 483, 486, 696, 697, 706, 726, 756, 759, 765, 767, 769, 774, 795, 795, 823, 827], "ζ = 1/2": [53, 53, 57, 57, 62, 62, 64, 64, 86, 86, 87, 87, 91, 91, 107, 107, 122, 122, 133, 133, 137, 137, 154, 154, 156, 156, 164, 164, 176, 176, 219, 219, 226, 226, 242, 242, 265, 265, 276, 276, 303, 303, 320, 320, 346, 346, 362, 362, 391, 391, 405, 405, 433, 433, 443, 443, 485, 485, 696, 696, 719, 719, 759, 759, 766, 766, 768, 768, 796, 796, 825, 825]}, "(0, 0, ζ)": {"ζ = 0": [0, 0, 0, 51, 52, 52, 80, 81, 81, 88, 90, 100, 100, 100, 101, 107, 117, 117, 126, 136, 137, 137, 147, 147, 149, 186, 186, 186, 191, 198, 215, 215, 220, 225, 230, 253, 253, 268, 268, 276, 302, 303, 307, 307, 314, 361, 361, 362, 390, 390, 393, 396, 425, 444, 444, 444, 487, 511, 695, 695, 697, 697, 731, 760, 760, 771, 775, 793, 795, 813, 821, 821], "ζ = 1/4*": [35, 35, 51, 58, 58, 66, 72, 74, 74, 83, 92, 96, 96, 96, 100, 111, 112, 112, 113, 122, 128, 128, 150, 150, 160, 178, 182, 182, 184, 199, 206, 215, 215, 230, 245, 250, 250, 271, 276, 276, 298, 302, 310, 310, 318, 360, 360, 365, 382, 382, 389, 396, 420, 442, 447, 447, 495, 510, 695, 695, 697, 697, 733, 763, 763, 773, 778, 789, 794, 812, 820, 820], "ζ = 1/2": [50, 50, 52, 61, 61, 64, 66, 73, 73, 87, 89, 90, 90, 92, 92, 106, 106, 119, 119, 119, 120, 131, 148, 152, 152, 168, 177, 177, 183, 200, 201, 215, 215, 228, 248, 248, 253, 265, 285, 285, 298, 300, 311, 311, 320, 360, 360, 373, 374, 374, 377, 398, 414, 442, 450, 450, 500, 509, 694, 694, 697, 697, 735, 766, 766, 775, 781, 785, 793, 811, 818, 818]}}, "density_of_states": {"bin_width_cm-1": 50, "percent_of_modes": [3, 16, 14, 8, 7, 7, 8, 8, 6, 2, 1, 0, 0, 3, 4, 10, 3]}, "mean_frequency_cm-1": 324, "mean_frequency_by_element_cm-1": {"Ba": 96, "Cu": 175, "Ge": 292, "O": 420}, "debye_temperature_of_the_mean_frequency_K": 621, "widest_gap_cm-1": 183, "branch_groups": [{"branches": 40, "range_cm-1": [0, 285], "kinetic_energy_percent": {"O": 39, "Ba": 30, "Ge": 18, "Cu": 13}}, {"branches": 12, "range_cm-1": [298, 405], "kinetic_energy_percent": {"O": 78, "Ge": 16}}, {"branches": 4, "range_cm-1": [414, 450], "kinetic_energy_percent": {"O": 78, "Ge": 17}}, {"branches": 2, "range_cm-1": [480, 511], "kinetic_energy_percent": {"O": 81, "Ge": 18}}, {"branches": 14, "range_cm-1": [694, 828], "kinetic_energy_percent": {"O": 87, "Ge": 13}}], "zero_point_energy_meV_per_atom": 60.2, "vibrational_free_energy_meV_per_atom": {"50 K": 60, "100 K": 57, "200 K": 43, "298 K": 21, "600 K": -83, "1000 K": -277}, "vibrational_entropy_J_per_K_mol_atoms": {"50 K": 3.0, "100 K": 8.4, "200 K": 17.8, "298 K": 25.1, "600 K": 40.2, "1000 K": 52.4}, "isochoric_heat_capacity_J_per_K_mol_atoms": {"50 K": 5.3, "100 K": 10.6, "200 K": 16.5, "298 K": 19.7, "600 K": 23.2, "1000 K": 24.3}, "isochoric_specific_heat_at_298_K_J_per_g_K": 0.396, "mean_on_site_force_constant_N_per_m": {"Ba": 92, "Cu": 156, "Ge": 581, "O": 222}, "rms_displacement_along_one_axis_at_298_K_Å": {"Ba": 0.102, "Cu": 0.104, "Ge": 0.082, "O": 0.126}, "rms_displacement_along_one_axis_at_0_K_Å": {"Ba": 0.04, "Cu": 0.046, "Ge": 0.038, "O": 0.065}, "rms_displacement_by_axis_at_298_K_Å": {"Ba": {"c": 0.103, "perpendicular to c": 0.102}, "Cu": {"c": 0.131, "perpendicular to c": 0.086}, "Ge": {"c": 0.08, "perpendicular to c": 0.083}, "O": {"c": 0.106, "perpendicular to c": 0.135}}}, "measured": ["Measured: highest zone-centre phonon 844 cm⁻¹ (single crystal, 7 K, polarized infrared reflectivity).", "Measured: highest zone-centre phonon 838 cm⁻¹ (single crystal, 300 K, polarized infrared reflectivity)."], "structure": {"cell": {"a": 8.513, "c": 5.418}, "sites": [["Ba", "4e", 0.1664, 0.6664, 0.4922], ["Cu", "2a", 0, 0, 0], ["Ge", "4e", 0.3615, 0.8615, 0.0226], ["O", "2c", 0, 0.5, 0.8497], ["O", "4e", 0.3667, 0.8667, 0.7045], ["O", "8f", 0.0816, 0.1856, 0.8355]], "relaxed_in": "r²SCAN", "starting_structure": "a calculated one from the Materials Project"}, "ground_state": {"method": "r²SCAN", "program": "dft", "energy_above_hull_meV_per_atom": 29, "magnetic_order": "antiferromagnetic"}, "notes_on_the_results": {"notes": ["The zone's boundary is listed only where a wave doubles the cell. The softest mode there has 46% of its kinetic energy on Ba, 31% on O and 14% on Ge. O moves furthest.", "The forces are those of its calculated antiferromagnetic order at 0 K.", "The remaining notes are on the crystal's structure and ground state.", "In rougher runs, whose k-points may differ, another magnetic order lies only 2.7 meV per Cu above the one that is given, and has a gap in r²SCAN that is about 0.3 eV narrower.", "Without a U, the gap in r²SCAN of a compound with moments on an open d shell can be several times too narrow."]}, "run_times": {"this_property": ["r²SCAN single point, 93 runs (spin-polarised): from 24 s (24 atoms, 64 k-points) to 2.0 min (48 atoms, 32 k-points) on 16 vCPUs (AMD EPYC), summing to 1.9 h.", "PBEsol+U single point, 4 runs (24 atoms, spin-polarised): from 14 s (16 k-points, light settings) to 30 s (24 k-points) on 4 vCPUs (AMD EPYC), summing to 88 s.", "PBEsol+U single point (24 atoms, 175 k-points, spin-polarised): 30 s on 16 vCPUs (AMD EPYC).", "PBEsol+U search for the lowest filling of the orbitals, 2 runs (24 atoms, 8 k-points, spin-polarised, light settings): 13 to 71 s each on 4 vCPUs (AMD EPYC).", "PBEsol+U relaxation (24 atoms, 24 k-points, spin-polarised, 6 steps): 24 s on 16 vCPUs (AMD EPYC).", "PBEsol+U single point with band energies, 2 runs (24 atoms, 175 k-points, spin-polarised): 35 s (bands at 31 k-points) and 45 s (bands at 28 k-points) on 16 vCPUs (AMD EPYC).", "PBEsol+U DFPT permittivity and Born charges with their ground state (24 atoms, 54 k-points, 96-point k-mesh for the field's response in a reduced basis, spin-polarised): 7.1 min on 16 vCPUs (AMD EPYC).", "phonopy, phonon spectrum and thermal properties from given force constants (24 atoms): 6 s on 4 vCPUs (Intel Xeon).", "phonopy, phonon density of states from given force constants (24 atoms): 2 s on 4 vCPUs (Intel Xeon).", "phonopy, phonon dispersion from given force constants (24 atoms): 2 s on 4 vCPUs (Intel Xeon).", "Together these used 33 vCPU-hours."]}}